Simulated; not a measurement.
{"formula": "Cs2TlMgCl5", "space_group": "Immm", "property": "refractive index and optical absorption", "method": {"name": "r²SCAN+rVV10 by independent particles, moved to HSE06's gap, without excitons, local fields, phonons or spin–orbit coupling", "program": "dft", "known_error": "In our tests on 54 crystals with direct gaps over 1.2 eV, it missed the refractive index measured below the gap by 3% on average, while Abbe numbers were about a quarter too high, and absorption near the edge was often only half the measured."}, "notes": ["If p, d or f levels of Tl form a band edge, spin–orbit coupling mixes them, which can brighten a weak or forbidden transition, though not one that parity forbids, and can shrink the spread between polarisations.", "The onsets share the error of HSE06's gap. In our tests on ten halides of Tl or Pb, HSE06 without spin–orbit coupling missed the measured gap by 0.3 eV on average, either way.", "In our tests on five halides of Tl or Pb, HSE06's gap with the coupling was 0.4 to 1.0 eV narrower than the measured one.", "Coordinates of k are in the reciprocal axes of the conventional cell.", "The remaining notes are on the crystal's structure and ground state.", "Without spin–orbit coupling, the gap in r²SCAN+rVV10 of a halide of Tl or Pb is typically about 10% too narrow.", "With spin–orbit coupling a gap in r²SCAN+rVV10 is usually too narrow, so it needn't be nearer the real one than the gap without."], "caution": "Some of these results are doubtful; see the notes after them.", "values": {"refractive_index_at_long_wavelengths": 1.72, "electronic_permittivity": 2.97, "refractive_index_at_589_nm": 1.75, "refractive_index_at_589_nm_by_polarisation": {"along a": 1.76, "along b": 1.75, "along c": 1.74}, "birefringence_at_long_wavelengths": 0.017, "birefringence_at_589_nm": 0.02, "abbe_number": 37, "onset_of_direct_absorption_at_1_per_μm_eV": 5.44, "onset_above_band_gap_eV": 0.11, "onset_of_direct_absorption_at_10_per_μm_eV": 6.03, "direct_absorption_at_589_nm_per_μm": 0, "efficiency_of_an_ideal_solar_cell_0.5_μm_thick_by_direct_absorption_percent": 0.0}, "structure": {"cell": {"a": 4.892, "b": 7.265, "c": 16.022}, "sites": [["Cs", "4i", 0, 0, 0.2896], ["Tl", "2b", 0, 0.5, 0.5], ["Mg", "2d", 0.5, 0, 0.5], ["Cl", "2c", 0.5, 0.5, 0], ["Cl", "8l", 0, 0.2512, 0.11]], "relaxed_in": "r²SCAN+rVV10", "starting_structure": "a calculated one from the Alexandria database"}, "ground_state": {"method": "r²SCAN+rVV10", "program": "dft", "energy_above_hull_meV_per_atom": 67, "magnetic_order": "none"}, "notes_on_the_results": {"notes": ["Every transition is moved up by 0.88 eV, which makes the least direct gap 5.39 eV, as in HSE06. The band gap in HSE06 is 5.33 eV, and without phonons nothing is absorbed between the two.", "The transition across r²SCAN+rVV10's least direct gap, at the zone-boundary point k = (0, 0, 1), is weak: its Kane energy 2|p|²/m is 0.70 eV, as a mean over polarisations (0.00 along a, 2.1 along b and 0.00 along c). The first transition at that point whose mean Kane energy is 1 eV or more lies 0.76 eV higher.", "Some polarisation reaches 1 per μm at 5.39 eV, and at 5.84 eV all of them do, a spread of 0.45 eV. By axis, it is first reached at 5.84 eV along a, 5.39 eV along b and 5.66 eV along c.", "Up to 12 eV, the mean ε₂, smoothed by 0.1 eV, has peaks of 3.3 at 7.4 eV, 2.6 at 8.1 eV and 3.3 at 10.5 eV.", "Spin–orbit coupling, which is left out, narrows the least direct gap by 0.25 eV, and may move the onsets by as much."]}, "run_times": {"this_property": ["HSE06 single point with band energies (9 atoms, 32 k-points, bands at 5 k-points): 25 s on 16 vCPUs (Intel Xeon).", "r²SCAN+rVV10 single point with independent-particle optics (9 atoms, 60 k-points, 30-point k-mesh for the optics, 88 bands, k·p interpolation between the k-points): 51 s on 4 vCPUs (Intel Xeon).", "r²SCAN+rVV10 single point with independent-particle optics (9 atoms, 60 k-points, 1 k-point for the optics, 28 empty bands): 53 s on 4 vCPUs (Intel Xeon).", "Together these used 14 vCPU-minutes."]}}